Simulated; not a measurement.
{"formula": "Ba3HfZr2O9", "space_group": "P-3m1", "property": "elastic stiffness", "method": {"name": "r²SCAN, from the stresses under strains of about 1% with the atoms relaxed, at 0 K", "program": "dft", "known_error": "In our tests of r²SCAN on semiconductors and insulators without moments, the bulk modulus was typically 6% from the measured one (167 crystals), and the shear modulus 4%, mostly too high (57)."}, "notes": ["The constants are the independent ones, in Voigt's notation, with x along a and y in the plane of a and b.", "The first three moduli are a polycrystal's, as Hill's means of Reuss's and Voigt's bounds, and they give the sound speeds and the Debye temperature. The hydrostatic bulk modulus is a single crystal's, in the limit of zero pressure. The minimum conductivity is Cahill's estimate of what vibrations alone would carry in the same solid fully disordered, at high temperature, and isn't the crystal's.", "An elastically stable crystal can still have unstable vibrations.", "The values leave out spin–orbit coupling.", "The remaining notes are on the crystal's structure and ground state.", "The gap in r²SCAN is typically 20 to 30% too narrow, by our tests."], "values": {"bulk_modulus_GPa": 166, "shear_modulus_GPa": 103, "young_modulus_GPa": 257, "poisson_ratio": 0.24, "elastically_stable": true, "elastic_constants_GPa": {"C11": 299, "C12": 94.8, "C13": 104, "C33": 291, "C44": 111, "C14": -12.4}, "density_g_per_cm3": 6.87, "hydrostatic_bulk_modulus_GPa": 166, "bulk_modulus_bounds_GPa": [166, 166], "shear_modulus_bounds_GPa": [103, 104], "universal_anisotropy_index": 0.07, "bulk_over_shear_modulus": 1.61, "young_moduli_along_x_y_z_GPa": [248, 248, 236], "linear_compressibilities_along_x_y_z_per_TPa": [2.01, 2.01, 2.01], "longitudinal_sound_speed_km_per_s": 6.65, "transverse_sound_speed_km_per_s": 3.88, "mean_sound_speed_km_per_s": 4.3, "debye_temperature_K": 522, "minimum_lattice_thermal_conductivity_W_per_m_K": 1.3}, "structure": {"cell": {"a": 5.934, "c": 7.267}, "sites": [["Ba", "1a", 0, 0, 0], ["Ba", "2d", "1/3", "2/3", 0.3331], ["Hf", "1b", 0, 0, 0.5], ["Zr", "2d", "1/3", "2/3", 0.8323], ["O", "3e", 0.5, 0, 0], ["O", "6i", 0.166, 0.834, 0.6657]], "relaxed_in": "r²SCAN", "starting_structure": "a calculated one from the Alexandria database"}, "ground_state": {"method": "r²SCAN", "program": "dft", "energy_above_hull_meV_per_atom": 0, "magnetic_order": "none"}, "run_times": {"this_property": ["r²SCAN relaxation in a fixed cell for the elastic constants, 4 runs (15 atoms, 100 k-points): from 16 s (4 steps) to 18 s (5 steps) on 16 vCPUs (AMD EPYC), summing to 68 s."]}}